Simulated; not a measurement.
{"formula": "BaCa2P2", "space_group": "P-3m1", "property": "surface energy and band edges", "of": {"face": "(1 0 -1 1)", "termination": "Ca, with P at 0.84 Å beneath it as cut"}, "method": {"name": "r²SCAN+rVV10 on a slab, with HSE06 for the band edges that are marked so", "program": "dft", "known_error": "In our tests on ten faces, ionisation energies were on average 0.4 eV off in HSE06 and 0.8 in r²SCAN, and up to 1.1 and 1.7 too low (MgO), and seven faces' affinities 0.3 and 0.4 eV off on average, and up to 0.9 and 1.2; the surface energy is untested."}, "notes": ["The cut breaks 4.8 Ba–P (3.40 Å) and 4.8 Ca–P (2.86 Å) bonds per nm², for the two new faces together.", "The slab is bare and stoichiometric. A learned potential (PET-OMat) chose its cut and starting positions, from which r²SCAN+rVV10 relaxed it, with its middle held. A reconstruction may have been missed.", "The remaining notes are on the crystal's structure and ground state.", "The gap in r²SCAN+rVV10 is typically 20 to 30% too narrow, by our tests."], "structure": {"cell": {"a": 4.752, "c": 7.807}, "sites": [["Ba", "1a", 0, 0, 0], ["Ca", "2d", "1/3", "2/3", 0.3622], ["P", "2d", "1/3", "2/3", 0.7418]], "relaxed_in": "r²SCAN+rVV10", "starting_structure": "a calculated one, made by putting other elements into a structure from the Materials Project or the Crystallography Open Database and relaxing it with the learned potential PET-OMat", "slab": {"atoms": 30, "thickness_A": 21.8, "surface_cell": {"a": 4.75, "b": 9.14, "gamma": 74.9}}}, "values": {"surface_energy_J_per_m2": 0.61, "ionisation_energy_eV": 3.5, "electron_affinity_eV": 1.74, "ionisation_energy_hse06_eV": 3.66, "electron_affinity_hse06_eV": 1.49, "gap_at_face_eV": 1.76, "tensile_surface_stress_averaged_over_directions_N_per_m": 0.9, "outer_atoms_move_out_from_slab_middle_A": {"Ca": -0.13}}, "ground_state": {"method": "r²SCAN+rVV10", "program": "dft", "energy_above_hull_meV_per_atom": 0, "magnetic_order": "none"}, "run_times": {"this_property": ["The learned potential PET-OMat, first guess at the structure, which DFT may not use (5 atoms): 9 s on 4 vCPUs (Intel Xeon).", "The learned potential PET-OMat, screening and relaxations of candidate slabs, 3 runs (at most 128 atoms): from 24 s (1 face) to 3.3 min (12 faces) on 16 vCPUs (AMD EPYC), summing to 4.3 min.", "r²SCAN+rVV10 relaxation in a fixed cell (20 atoms, 8 k-points, cell with vacuum, 4 steps): 17 s on 16 vCPUs (Intel Xeon).", "r²SCAN+rVV10 relaxation in a fixed cell (10 atoms, 16 k-points, cell with vacuum, 5 steps): 7 s on 4 vCPUs (Intel Xeon 6975P-C).", "r²SCAN+rVV10 single point (20 atoms, 15 k-points, cell with vacuum): 7 s on 16 vCPUs (AMD EPYC).", "r²SCAN+rVV10 single point, 3 runs: from 3 s (5 atoms, 100 k-points) to 6 s (10 atoms, 25 k-points, cell with vacuum) on 4 vCPUs (Intel Xeon 6975P-C), summing to 14 s.", "r²SCAN+rVV10 relaxation in a fixed cell, 4 runs (cell with vacuum): from 8 s (15 atoms, 16 k-points, 2 steps) to 57 s (60 atoms, 6 k-points, 4 steps) on 16 vCPUs (AMD EPYC), summing to 1.9 min.", "r²SCAN+rVV10 single point, 4 runs (cell with vacuum): from 12 s (30 atoms, 15 k-points) to 22 s (60 atoms, 9 k-points) on 16 vCPUs (AMD EPYC), summing to 64 s.", "r²SCAN+rVV10 single point, 4 runs: from 6 s (10 atoms, 9 k-points, cell with vacuum) to 20 s (20 atoms, 9 k-points, cell with vacuum) on 4 vCPUs (AMD EPYC), summing to 62 s.", "r²SCAN+rVV10 single point with band energies, 3 runs (cell with vacuum): from 6 s (15 atoms, 25 k-points, bands at 12 k-points) to 61 s (60 atoms, 9 k-points, bands at 14 k-points) on 16 vCPUs (AMD EPYC), summing to 1.7 min.", "r²SCAN+rVV10 single point with band energies (5 atoms, 75 k-points, bands at 1 k-point): 4 s on 4 vCPUs (AMD EPYC).", "HSE06 single point with band energies (5 atoms, 75 k-points, bands at 3 k-points): 8 s on 16 vCPUs (Intel Xeon).", "HSE06 single point, 3 runs (cell with vacuum): from 8 s (10 atoms, 9 k-points) to 72 s (40 atoms, 4 k-points) on 16 vCPUs (AMD EPYC), summing to 1.8 min.", "Together these used 3.1 vCPU-hours.", "These runs were for 3 cuts of its faces together."]}}